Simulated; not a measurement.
{"formula": "BaCuSb", "space_group": "P6_3/mmc", "property": "relaxed structure and formation energy", "method": {"name": "r²SCAN+rVV10", "program": "dft", "known_error": "On compounds with a large volume per atom in our tests, it missed measured formation enthalpies by 0.06 eV per atom and volumes by 1.7% on average."}, "notes": ["A learned potential took the relaxation's first steps, and DFT finished it. No distortion of lower symmetry was looked for, except any that an order of spins or orbitals brings, so the crystal may be unstable against one.", "The values with spin–orbit coupling rest on a further run, with no atom moved. All the others leave it out.", "The hull is built from a list of measured and predicted phases of these elements, in the same method. Most of those were relaxed by a learned potential and then loosely by DFT, which in a few left the potential's cell as it was.", "In our tests the cohesive energies of 22 transition metals missed by 0.4 eV per atom on average, and a compound carries its elements' errors in proportion.", "The formation energy is relative to bcc Ba, fcc Cu and rhombohedral Sb.", "Our list of phases has no other structure of this formula, so none was compared."], "caution": "Some of these results are doubtful; see the notes after them.", "structure": {"cell": {"a": 4.571, "c": 9.52}, "sites": [["Ba", "2a", 0, 0, 0], ["Cu", "2c", "1/3", "2/3", 0.25], ["Sb", "2d", "1/3", "2/3", 0.75]], "relaxed_in": "r²SCAN+rVV10", "before_relaxation": {"source": "a calculated one from the Materials Project", "space_group": "P6_3/mmc", "cell": {"a": 4.6, "c": 9.63}, "sites": [["Ba", "2a", 0, 0, 0], ["Cu", "2c", "1/3", "2/3", 0.25], ["Sb", "2d", "1/3", "2/3", 0.75]]}}, "values": {"formation_energy_eV_per_atom": -0.837, "energy_above_hull_meV_per_atom": 0, "cohesive_energy_eV_per_atom": 3.89, "band_gap_eV": 0.0, "states_at_fermi_level_per_eV_per_atom": 0.06, "unenhanced_sommerfeld_coefficient_mJ_per_K2_per_mol_of_atoms": 0.14, "density_g_per_cm3": 6.22, "volume_Å3_per_atom": 28.7, "magnetic_order": "none", "formation_energy_with_spin_orbit_eV_per_atom": -0.838, "band_gap_with_spin_orbit_eV": 0.0, "states_at_fermi_level_with_spin_orbit_per_eV_per_atom": 0.07, "dimensions_of_bonding": 3, "is_polar": false, "nearest_neighbours_Å": {"Cu–Sb": 2.64, "Ba–Cu": 3.55}, "neighbours": {"Ba": "6 Cu at 3.55 Å and 6 Sb at 3.55 Å", "Cu": "3 Sb at 2.64 Å and 6 Ba at 3.55 Å", "Sb": "3 Cu at 2.64 Å and 6 Ba at 3.55 Å"}, "lowest_mixture_of_other_formulas": [{"formula": "Ba5Sb4", "space_group": "Cmce", "share_of_atoms": 0.375, "formation_energy_eV_per_atom": -1.316, "structure_is_from": "the Materials Project"}, {"formula": "Cu", "share_of_atoms": 0.333}, {"formula": "Ba3Sb4", "space_group": "Fdd2", "share_of_atoms": 0.292, "formation_energy_eV_per_atom": -1.104, "structure_is_by_analogy": true}], "energy_above_that_mixture_meV_per_atom": -22}, "notes_on_the_results": {"notes": ["The states at the Fermi level are averaged over about 0.1 eV. Its bands overlap so little that this average may be what gives it most of them, so they and the Sommerfeld coefficient are only rough.", "The relaxed crystal is itself among the listed phases, one from the Materials Project, and the Materials Project or the COD lists a sample in its space group.", "No lower state came from starting with parallel spins.", "It has no gap, as the valence and conduction bands overlap, by at least 0.19 eV.", "With spin–orbit coupling it has no gap, as the valence and conduction bands overlap by at least 0.32 eV. Without it there is none, as they overlap by at least 0.19 eV. The two overlaps come from different k-points, so a change in them needn't all be the coupling's.", "Its bands, in r²SCAN+rVV10, touch or overlap only slightly, and that functional can close a real gap."]}, "run_times": {"relaxation_and_ground_state": ["r²SCAN+rVV10 single point, 5 runs (6 atoms): from 4 s (256 k-points, light settings) to 60 s (256 k-points, spin-polarised, light settings) on 4 vCPUs, summing to 1.8 min.", "r²SCAN+rVV10 relaxation, 2 runs (6 atoms): 43 s (147 k-points, 4 steps) and 48 s (256 k-points, 3 steps) on 4 vCPUs (Intel Xeon).", "r²SCAN+rVV10 single point with band energies, 2 runs (6 atoms, 324 k-points): 5 s (bands at 128 k-points) and 20 s (bands at 330 k-points) on 16 vCPUs.", "r²SCAN+rVV10 single point with band energies (6 atoms, 324 k-points, bands at 8 k-points): 16 s on 4 vCPUs (AMD EPYC).", "r²SCAN+rVV10 single point with density of states (6 atoms, 147 k-points, 1,176-point k-mesh for the density of states): 20 s on 4 vCPUs (AMD EPYC).", "r²SCAN+rVV10+SOC single point with density of states (6 atoms, 147 k-points, 1,176-point k-mesh for the density of states): 93 s on 16 vCPUs (Intel Xeon).", "r²SCAN+rVV10+SOC single point with band energies (6 atoms, 147 k-points, bands at 10 k-points): 12 s on 16 vCPUs (AMD EPYC).", "Together these used 50 vCPU-minutes."]}}